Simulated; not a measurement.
{"formula": "LaAuZn2Al", "space_group": "Imm2", "property": "relaxed structure and formation energy", "method": {"name": "r²SCAN", "program": "our DFT code", "known_error": "On alloys and other crystals with few anions or none in our tests, it missed measured formation enthalpies by 0.05 eV per atom and volumes by 1.5% on average. Its competing phases and elements may have used any of our builds. Put on one zero, their energies agreed within 0.13 meV per atom in nine of ten, but about one magnetic run in fifty ended in another state."}, "notes": ["A learned potential took the relaxation's first steps, and DFT finished it. No distortion of lower symmetry was looked for, except any that an order of spins or orbitals brings, so the crystal may be unstable against one.", "The values with spin–orbit coupling rest on a further run, with no atom moved. All the others leave it out. In our tests on six compounds, our DFT code and VASP differed by 0.01 eV per atom on average in the coupling's effect on the formation energy.", "The hull is built from a list of measured and predicted phases of these elements, in the same method. Most of those were relaxed by a learned potential and then loosely by DFT, which in a few left the potential's cell as it was.", "In our tests the cohesive energies of 22 transition metals missed by 0.4 eV per atom on average, and a compound carries its elements' errors in proportion.", "The states at the Fermi level are averaged over about 0.1 eV.", "A label such as Zn1 counts that element's sites, in the structure's order.", "The formation energy is relative to double hcp La, fcc Au, hcp Zn and fcc Al.", "Our list of phases has no other structure of this formula, so none was compared."], "structure": {"cell": {"a": 4.296, "b": 4.313, "c": 10.937}, "sites": [["La", "2a", 0, 0, 0], ["Au", "2a", 0, 0, 0.378], ["Zn", "2a", 0, 0, 0.6146], ["Zn", "2b", 0, 0.5, 0.2399], ["Al", "2b", 0, 0.5, 0.7462]], "relaxed_in": "r²SCAN", "before_relaxation": {"source": "a calculated one from the Alexandria database", "space_group": "Imm2", "cell": {"a": 4.317, "b": 4.335, "c": 11.066}, "sites": [["La", "2a", 0, 0, 0], ["Au", "2a", 0, 0, 0.379], ["Zn", "2a", 0, 0, 0.6145], ["Zn", "2b", 0, 0.5, 0.2395], ["Al", "2b", 0, 0.5, 0.7463]]}}, "values": {"formation_energy_eV_per_atom": -0.579, "energy_above_hull_meV_per_atom": 28, "cohesive_energy_eV_per_atom": 3.36, "band_gap_eV": 0.0, "states_at_fermi_level_per_eV_per_atom": 0.52, "unenhanced_sommerfeld_coefficient_mJ_per_K2_per_mol_of_atoms": 1.23, "density_g_per_cm3": 8.09, "volume_Å3_per_atom": 20.26, "magnetic_order": "none", "formation_energy_with_spin_orbit_eV_per_atom": -0.597, "band_gap_with_spin_orbit_eV": 0.0, "states_at_fermi_level_with_spin_orbit_per_eV_per_atom": 0.51, "dimensions_of_bonding": 3, "is_polar": true, "nearest_neighbours_Å": {"Zn–Zn": 2.55, "Au–Al": 2.59, "Au–Zn": 2.59, "La–Zn": 3.29}, "neighbours": {"La": "8 Zn (4 at 3.29, 2 at 3.40 and 2 at 3.56 Å), 4 Au at 3.32 Å and 4 Al (2 at 3.44 and 2 at 3.52 Å)", "Au": "3 Zn (1 at 2.59 and 2 at 2.63 Å), 2 Al at 2.59 Å and 4 La at 3.32 Å", "Zn1": "2 Zn at 2.55 Å, 1 Au at 2.59 Å, 2 Al at 2.59 Å and 4 La at 3.29 Å", "Zn2": "2 Zn at 2.55 Å, 2 Au at 2.63 Å, 4 Al at 3.04 Å and 4 La (2 at 3.40 and 2 at 3.56 Å) [distorted cuboctahedron]", "Al": "2 Au at 2.59 Å, 6 Zn (2 at 2.59 and 4 at 3.04 Å) and 4 La (2 at 3.44 and 2 at 3.52 Å) [distorted cuboctahedron]"}, "lowest_mixture_of_other_formulas": [{"formula": "La2Au3ZnAl4", "space_group": "P-4m2", "share_of_atoms": 0.5, "formation_energy_eV_per_atom": -0.766, "structure_is_from": "Alexandria"}, {"formula": "La3Zn22", "space_group": "I4_1/amd", "share_of_atoms": 0.25, "formation_energy_eV_per_atom": -0.314, "structure_is_from": "the Materials Project"}, {"formula": "LaAuZn", "space_group": "Pnma", "share_of_atoms": 0.15, "formation_energy_eV_per_atom": -0.725, "structure_is_by_analogy": true}, {"formula": "LaZn4", "space_group": "Cmcm", "share_of_atoms": 0.1, "formation_energy_eV_per_atom": -0.372, "structure_is_from": "the Materials Project"}], "energy_above_that_mixture_meV_per_atom": 28}, "notes_on_the_results": {"notes": ["No lower state came from starting with parallel or opposed spins."]}, "run_times": {"relaxation_and_ground_state": ["The learned potential PET-MAD, first guess at the structure, which DFT may not use (5 atoms): 12 s on 4 vCPUs (Intel Xeon).", "Our DFT code, r²SCAN single point, 9 runs: from 6 s (5 atoms, 432 k-points, light settings) to 22 s (5 atoms, 864 k-points) on 4 vCPUs, summing to 2.0 min.", "Our DFT code, r²SCAN single point, 3 runs (10 atoms, spin-polarised, light settings): from 14 s (216 k-points) to 18 s (256 k-points) on 16 vCPUs (AMD EPYC), summing to 48 s.", "Our DFT code, r²SCAN relaxation (5 atoms, 432 k-points, 5 steps): 23 s on 4 vCPUs (Intel Xeon).", "Our DFT code, r²SCAN single point with band energies (5 atoms, 480 k-points, bands at 348 k-points): 14 s on 4 vCPUs (AMD EPYC).", "Our DFT code, r²SCAN single point with density of states (5 atoms, 243 k-points, 1,944-point k-mesh for the density of states): 15 s on 4 vCPUs (AMD EPYC).", "Our DFT code, r²SCAN+SOC single point with density of states (5 atoms, 243 k-points, 1,944-point k-mesh for the density of states): 19 s on 16 vCPUs (AMD EPYC).", "Together these used 30 vCPU-minutes."]}}